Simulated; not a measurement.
{"formula": "EuGa3(BO3)4", "space_group": "C2", "property": "magnetic ground state among collinear orders", "method": {"name": "r²SCAN", "program": "dft", "known_error": "On compounds whose moments are Eu's in our tests, it told rightly whether a magnet has a net moment or is an antiferromagnet in 40 of 65, gave a net moment to 25 of the 51 antiferromagnets, and gave moments to all 6 that have no magnetic order. Its competing phases and elements may have used any of our builds. Put on one zero, their energies agreed within 0.13 meV per atom in nine of ten, but about one magnetic run in fifty ended in another state."}, "notes": ["The moments are spins alone, and a site's is that within a sphere whose radius is about 0.4 of its atom's shortest bond.", "r²SCAN puts Eu's filled 4f levels too high, which narrows the gap of a compound of divalent Eu or closes it, and its volume can be 5% too small. It also binds trivalent Eu too weakly, by about 0.6 eV for each Eu atom beyond its usual error, in our test against measurement.", "Beside the open 4f shell of trivalent Ce, Eu or Yb, the gap in r²SCAN usually opens at the 4f levels, and was 4 to 8 times too narrow in our tests on five oxides."], "caution": "Some of these results are doubtful; see the notes after them.", "values": {"magnetic_order": "ferromagnetic", "kind_of_order_is_decided_in_this_method": false, "net_moment_μB_per_formula_unit": 6.0, "magnetisation_T": 0.36, "site_moments_μB": {"Eu": 5.99}, "list_of_orders_from_another_structure_or_filling": [{"order": "parallel spins", "energy_meV_per_magnetic_atom": 0}, {"order": "spins opposed in none of the Eu–Eu pairs at 5.99 Å and all at 6.06 Å", "energy_meV_per_magnetic_atom": 0.4}, {"order": "spins opposed in half of the Eu–Eu pairs at 5.99 Å and none at 6.06 Å", "energy_meV_per_magnetic_atom": 0.8}, {"order": "spins opposed in all of the Eu–Eu pairs at 5.99 Å and all at 6.06 Å", "energy_meV_per_magnetic_atom": 1.2}]}, "structure": {"cell": {"a": 7.503, "b": 9.337, "c": 6.061, "beta": 114.05}, "sites": [["Eu", "2a", 0, 0, 0], ["Ga", "2a", 0, 0.4187, 0], ["Ga", "4c", 0.2193, 0.7529, 0.5396], ["B", "2b", 0, 0.0302, 0.5], ["B", "2b", 0, 0.472, 0.5], ["B", "4c", 0.2192, 0.6996, 0.0547], ["O", "2b", 0, 0.6198, 0.5], ["O", "2b", 0, 0.8827, 0.5], ["O", "4c", 0.0724, 0.3994, 0.3555], ["O", "4c", 0.0996, 0.0973, 0.3859], ["O", "4c", 0.1691, 0.7841, 0.204], ["O", "4c", 0.1961, 0.2598, 0.0885], ["O", "4c", 0.2052, 0.553, 0.0427]], "relaxed_in": "r²SCAN", "starting_structure": "a calculated one from the Materials Project"}, "ground_state": {"method": "r²SCAN", "program": "dft", "energy_above_hull_meV_per_atom": 7}, "notes_on_the_results": {"notes": ["By their coarse meshes of k-points, the list's energies can be several meV off.", "The runs in the list of orders had another structure, spin state or filling of the orbitals than the ground state, so their energies don't measure the coupling of its spins.", "The crystal's relaxation began in space group R32 with 20 atoms in the primitive cell, and didn't keep that symmetry.", "Its Eu has a moment of about 6 μB, which marks it as trivalent, or nearly so. The real trivalent ion has no moment in its ground state, since its orbital moment, which is left out here, cancels its spin. r²SCAN also puts its one empty majority-spin 4f level at or just above the Fermi level, which closes any real gap or makes it far too narrow.", "The magnetic order is undecided, since the lowest states are too close to rank with confidence. One of them has opposed spins and no net moment, and the values are for another.", "This is the lowest state found from 12 collinear starts. The list's distances and energies, per Eu, are from rougher runs with fewer k-points, on one structure close to the final one. With the two compared states relaxed and with the full k-points, the best other state lies 0.4 meV per Eu higher. In the rougher runs, an opposed order at +0.8 meV per Eu has a gap in r²SCAN that is 0.08 eV wider than parallel spins'. The list leaves out further states, from +1.3 up.", "The starting structure's symmetry leaves electrons in a partly filled degenerate level, so strains that split it were tried too, and led to this state.", "Parallel spins gain 197 meV per Eu on leaving the crystal's symmetry, under which the electrons share a degenerate level's orbitals equally. That comes from filling some of those orbitals rather than others, together with the distortion, and mostly from the filling if the atoms hardly move.", "Spin–orbit coupling, which the search of orders leaves out, splits an f shell's levels by itself, so the real crystal may gain nothing by distorting."]}}